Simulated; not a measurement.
{"formula": "Ta2Cr3Co", "space_group": "R-3m", "property": "a calculation that gave no result", "of": {"calculation": "magnetocrystalline anisotropy", "settings": {"functional": "r2SCAN", "self-consistent": false}}, "method": {"name": "magnetocrystalline anisotropy, for the crystal as relaxed in r²SCAN", "program": "dft"}, "notes": ["The remaining notes are on the crystal's structure and ground state.", "r²SCAN puts the magnetic metals Cr, Fe and Co too low in energy beside many of their compounds, so one that has been made can seem unstable, most of all where that element is among its competing phases.", "r²SCAN can give a metal moments that are too large, or that the real one lacks, and can choose the wrong order."], "structure": {"cell": {"a": 4.808, "c": 12.128}, "sites": [["Ta", "6c", 0, 0, 0.3762], ["Cr", "9d", 0.5, 0, 0.5], ["Co", "3a", 0, 0, 0]], "relaxed_in": "r²SCAN", "starting_structure": "a calculated one from the Alexandria database"}, "ground_state": {"method": "r²SCAN", "program": "dft", "energy_above_hull_meV_per_atom": 112, "magnetic_order": "ferromagnetic"}, "notes_on_the_results": {"notes": ["The anisotropy is not settled, since the spins' response to spin–orbit coupling comes out unstable. An unstable response may be the method's fault, or the calculated collinear order may be no minimum."]}, "run_times": {"this_calculation": ["r²SCAN single point with force-theorem magnetic anisotropy, stopped by an error, 3 runs (6 atoms, 8×8×8 k-mesh, spin-polarised): 17 to 37 s each on 16 vCPUs (AMD EPYC), summing to 79 s."]}}